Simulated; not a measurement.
{"series": "Loss of I from CoIₙ as a radical, in the gas", "what_changes": "the number of ligands, n", "about": "These values are gathered from the members' own records, and the series may have further members that aren't given here. A pair of members is compared in the methods that have both. The methods disagree on it if two put it in opposite orders, each by more than any stated margin, and it's otherwise too close to tell if one is within that margin. Signs are counted likewise. A percentage is null where the mean size is within the margin. Agreement between methods doesn't show that they're right.", "quantities": [{"quantity": "the reaction's enthalpy at 298 K, in kJ/mol", "methods_and_checks": ["Single points, in Gaussian bases, on PBE0-D3(BJ) structures, with shared vibrational and spin–orbit terms. CCSD(T) is in a triple-zeta basis, with MP2's correction to quadruple zeta. A member may never have been made. The check that follows covers only the members that are marked as within it. On 30 measured transition metals' bond enthalpies (nearly all to F, Cl or methyl, and none of them to Zr or Hf), ωB97M-V is off by a mean of 18 kJ/mol (4.8%), and passes the marks that were set beforehand."], "members": [{"member": "CoI3", "note": "It's within the check. In ωB97M-V, CoI3 is a mixture of spins (⟨S²⟩ is 2.89, against 2.00 for a pure triplet), and its energy isn't corrected for that. The methods disagree on the spin of CoI3: the quintet is lower in PBE0-D3(BJ) and r²SCAN-D4 and ωB97M(2). Every value is for the triplet. CoI2 has a degenerate ground state, whose spin–orbit lowering (about 6 kJ/mol to first order) is treated only roughly, and may be missed in part or wholly. Every method shares that error. Its own record has more doubts.", "ωB97M-V": 69.0, "PBE0-D3(BJ)": 90.9, "r²SCAN-D4": 98.7, "ωB97M(2)": 76.0}, {"member": "CoI2", "note": "It's within the check. ωB97M-V's reaction energy is 37 kJ/mol below CCSD(T)'s 333 (both electronic), so the main value is unsure. CoI2 has a degenerate ground state, whose spin–orbit lowering (about 6 kJ/mol to first order) is treated only roughly, and may be missed in part or wholly. Every method shares that error. CoI has a degenerate ground state, whose spin–orbit lowering (about 9 kJ/mol to first order) is treated only roughly, and may be missed in part or wholly. Every method shares that error. CCSD(T) is unsure for CoI, whose T1 diagnostic is 0.042.", "ωB97M-V": 261.8, "PBE0-D3(BJ)": 285.6, "r²SCAN-D4": 294.9, "ωB97M(2)": 275.4, "CCSD(T)": 298.7}, {"member": "CoI", "note": "It's within the check. CoI has a degenerate ground state, whose spin–orbit lowering (about 9 kJ/mol to first order) is treated only roughly, and may be missed in part or wholly. Every method shares that error. Co has a degenerate ground state, whose spin–orbit lowering (about 10 kJ/mol to first order) is treated only roughly, and may be missed in part or wholly. Every method shares that error. CCSD(T) is unsure for CoI, whose T1 diagnostic is 0.042.", "ωB97M-V": 231.9, "PBE0-D3(BJ)": 248.7, "r²SCAN-D4": 269.3, "ωB97M(2)": 258.1, "CCSD(T)": 213.8}], "agreement": {"margin": 4.0, "all methods": {"on_each_member's_sign": {"agree": 3, "disagree": 0}, "on_each_pair's_order": {"agree": 3, "disagree": 0}}, "PBE0-D3(BJ) against ωB97M-V": {"on_each_member's_sign": {"agree": 3, "disagree": 0}, "on_each_pair's_order": {"agree": 3, "disagree": 0}, "mean_difference": 20.8, "mean_absolute_difference_as_percent_of_the_mean_size": 11.1, "mean_absolute_difference_in_changes_between_members_as_percent_of_their_mean_size": 3.6}, "r²SCAN-D4 against ωB97M-V": {"on_each_member's_sign": {"agree": 3, "disagree": 0}, "on_each_pair's_order": {"agree": 3, "disagree": 0}, "mean_difference": 33.4, "mean_absolute_difference_as_percent_of_the_mean_size": 17.8, "mean_absolute_difference_in_changes_between_members_as_percent_of_their_mean_size": 4.0}, "ωB97M(2) against ωB97M-V": {"on_each_member's_sign": {"agree": 3, "disagree": 0}, "on_each_pair's_order": {"agree": 3, "disagree": 0}, "mean_difference": 15.6, "mean_absolute_difference_as_percent_of_the_mean_size": 8.3, "mean_absolute_difference_in_changes_between_members_as_percent_of_their_mean_size": 10.0}, "CCSD(T) against ωB97M-V": {"on_each_member's_sign": {"agree": 2, "disagree": 0}, "on_each_pair's_order": {"agree": 1, "disagree": 0}, "mean_difference": 9.4, "mean_absolute_difference_as_percent_of_the_mean_size": 11.1, "mean_absolute_difference_in_changes_between_members_as_percent_of_their_mean_size": 183.9}}}, {"quantity": "the length of the bond that breaks, in Å", "methods_and_checks": ["Relaxed in PBE0-D3(BJ), in the DFT code. On 33 measured gas-phase bond lengths, PBE0-D3(BJ) is off by a mean of 0.009 Å (0.5%), and passes the marks that were set beforehand."], "members": [{"member": "CoI3", "PBE0-D3(BJ)": 2.548}, {"member": "CoI2", "PBE0-D3(BJ)": 2.408}, {"member": "CoI", "PBE0-D3(BJ)": 2.386}]}]}